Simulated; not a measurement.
{"formula": "LiCu2TaSe4", "space_group": "P-42m", "property": "effective masses", "method": {"name": "r²SCAN+rVV10 without spin–orbit coupling or phonons, as the bare bands' conductivity masses, averaged over each edge's carriers at 300 K", "program": "The DFT code and BoltzTraP2 26.3.1", "known_error": "In our tests against HSE06 with spin–orbit coupling, r²SCAN's mean masses were 8% off for the electrons of 12 semiconductors and 13% off for the holes of nine, which were mostly too light."}, "notes": ["A carrier's mass is the harmonic mean over directions.", "The distance to the next band is the least at one k-point, among the states within 0.1 eV of the edge.", "Spin–orbit coupling on its heavy atoms can change the masses markedly.", "Values are capped at 50 mₑ. A heavier mass is only rough, and the interpolation's noise can make it far too light.", "The remaining notes are on the crystal's structure and ground state.", "r²SCAN+rVV10 puts Cu's and Ag's filled d levels too high, so such a compound's gap is typically 0.6 to 1.1 eV too narrow, and can close."], "values": {"electron_mass_mₑ": 0.97, "electron_masses_by_direction_mₑ": {"in the ab plane": 1.3, "along c": 0.67}, "electron_density_of_states_mass_mₑ": 1.6, "effective_density_of_conduction_states_at_300_K_per_cm3": 5.1e+19, "conduction_bottom_at": "X", "distance_to_the_next_conduction_band_eV": 0.72, "hole_mass_mₑ": 0.81, "hole_masses_by_direction_mₑ": {"in the ab plane": 0.54, "along c": "over 50"}, "hole_density_of_states_mass_mₑ": 2.1, "effective_density_of_valence_states_at_300_K_per_cm3": 7.8e+19, "valence_top_at": "A", "distance_to_the_next_valence_band_eV": 0.28}, "structure": {"cell": {"a": 5.605, "c": 6.143}, "sites": [["Li", "1a", 0, 0, 0], ["Cu", "2f", 0.5, 0, 0.5], ["Ta", "1c", 0, 0, 0.5], ["Se", "4n", 0.2495, 0.2495, 0.2697]], "relaxed_in": "r²SCAN+rVV10", "starting_structure": "a calculated one, made by putting other elements into a structure from the Materials Project or the Crystallography Open Database and relaxing it with the learned potential PET-OMat"}, "ground_state": {"method": "r²SCAN+rVV10", "program": "dft", "energy_above_hull_meV_per_atom": 20, "magnetic_order": "none"}, "notes_on_the_results": {"notes": ["Holes, whose edge lies at A: 0.54 mₑ in the ab plane and 1100 along c, with a harmonic mean of 0.81. Their density-of-states mass, with all bands and valleys, is 2.14 mₑ. At the edge's own wavevector, the next band lies 0.36 eV lower. Among the states within 0.1 eV of the edge, that vertical distance falls to about 0.28 eV."]}, "run_times": {"this_property": ["r²SCAN+rVV10 single point with band energies, 2 runs (8 atoms, 48 k-points, bands at 39 k-points): 23 to 25 s each on 4 vCPUs (Intel Xeon).", "r²SCAN+rVV10 single point with band energies, 4 runs (8 atoms, 48 k-points): from 14 s (bands at 245 k-points) to 31 s (bands at 320 k-points) on 16 vCPUs (Intel Xeon), summing to 90 s.", "BoltzTraP2, band interpolation and Boltzmann transport (8 atoms, 5 bands, 438 irreducible k-points): 11 s on 4 vCPUs (Intel Xeon).", "Together these used 28 vCPU-minutes."]}}